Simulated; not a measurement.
{"formula": "CaMgAg4", "space_group": "C2/m", "property": "plasma frequency and Fermi velocity", "method": {"name": "r²SCAN", "program": "The DFT code and BoltzTraP2 26.3.1", "known_error": "In our tests on 28 metals, its plasma frequencies missed the measured ones by 13% in the median and were mostly too high, most of all in the magnets Fe and FeSn, at 1.7 and 2.6 times the measured."}, "notes": ["BoltzTraP2 interpolated the bands from 466 irreducible k-points. The sums over the Fermi surface are at 300 K, without spin–orbit coupling. The plasma frequency is Drude's, unscreened. All electrons are taken to have one mean free path λ, which isn't calculated. Correlations that make electrons heavier are left out."], "values": {"plasma_frequency_eV": 5.91, "rms_fermi_velocity_1e5_m_per_s": 8.65, "resistivity_times_mean_free_path_1e-16_ohm_m2": 13.0, "lowest_plasma_frequency_eV": 5.55, "highest_plasma_frequency_eV": 6.25, "resistivity_times_mean_free_path_along_best_axis_1e-16_ohm_m2": 11.9, "resistivity_times_mean_free_path_along_worst_axis_1e-16_ohm_m2": 15.2}, "structure": {"cell": {"a": 9.824, "b": 3.687, "c": 7.005, "beta": 109.67}, "sites": [["Ca", "2a", 0, 0, 0], ["Mg", "2c", 0, 0, 0.5], ["Ag", "4i", 0.3291, 0, 0.1933], ["Ag", "4i", 0.3352, 0, 0.6446]], "relaxed_in": "r²SCAN", "starting_structure": "a calculated one from the Alexandria database"}, "ground_state": {"method": "r²SCAN", "program": "dft", "energy_above_hull_meV_per_atom": 77, "magnetic_order": "none"}, "notes_on_the_results": {"notes": ["The plasma frequency is 6.25 eV at 9° from the normal to the bc plane, 5.93 along b and 5.55 at 9° from c, with a root mean square of 5.91. On their own k-mesh, these sums have 0.36 states per eV and atom at the Fermi level.", "The resistivity times λ is 11.9 × 10⁻¹⁶ Ω m² at 8° from the normal to the bc plane, 12.4 along b and 15.2 at 8° from c, with a harmonic mean of 13.0."]}, "run_times": {"this_property": ["r²SCAN single point with band energies, 3 runs (6 atoms, 450 k-points): from 7 s (bands at 466 k-points) to 18 s (bands at 209 k-points) on 16 vCPUs, summing to 35 s.", "BoltzTraP2, band interpolation and Boltzmann transport, 2 runs (6 atoms, 4 bands): 11 s (466 irreducible k-points) and 12 s (209 irreducible k-points) on 4 vCPUs (Intel Xeon).", "Together these used 11 vCPU-minutes."]}}